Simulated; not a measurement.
{"formula": "C15H11BrO3S", "space_group": "P-1", "property": "relaxed structure and formation energy", "method": {"name": "r²SCAN+rVV10", "program": "dft", "known_error": "On molecular and organic crystals with hydrogen in our tests, none with a Hubbard U, it put 14 formation energies 0.1 eV per atom below their measured enthalpies, and made volumes 5% too small, on average. Its competing phases and elements may have used any of our builds. Put on one zero, their energies agreed within 0.13 meV per atom in nine of ten, but about one magnetic run in fifty ended in another state."}, "notes": ["The hull is built from a list of measured and predicted phases of these elements, in the same method. Most of those were relaxed by a learned potential and then loosely by DFT, which in a few left the potential's cell as it was.", "The formation energy leaves out zero-point energy, which matters with so much hydrogen.", "The cohesive energy is relative to free atoms, and not to free molecules.", "An organic compound can lie far above the hull and still keep, since its bonds change only over high barriers.", "The groups are judged by their atoms' distances, and leave out bonds to metals.", "A label such as C1 counts that element's sites, in the structure's order.", "The formation energy is relative to graphite, H₂ molecules, O₂ molecules, orthorhombic S₈ and solid Br₂.", "Our list of phases has no other structure of this formula, so none was compared.", "In a crystal of molecules, the gap in r²SCAN+rVV10 was typically 35 to 45% narrower than by G₀W₀ in our tests."], "structure": {"cell": {"a": 7.393, "b": 9.117, "c": 9.792, "alpha": 84.71, "beta": 88.84, "gamma": 79.14}, "sites": [["C", "2i", 0.0326, 0.485, 0.2881], ["C", "2i", 0.0304, 0.6695, 0.0895], ["C", "2i", 0.0586, 0.1988, 0.0044], ["C", "2i", 0.0591, 0.3954, 0.7991], ["C", "2i", 0.1549, 0.053, 0.3581], ["C", "2i", 0.1807, 0.9069, 0.3215], ["C", "2i", 0.2169, 0.4272, 0.2648], ["C", "2i", 0.2145, 0.6067, 0.0682], ["C", "2i", 0.2156, 0.0699, 0.4872], ["C", "2i", 0.2601, 0.7842, 0.4118], ["C", "2i", 0.2827, 0.1685, 0.6709], ["C", "2i", 0.3071, 0.4879, 0.154], ["C", "2i", 0.2963, 0.9498, 0.5792], ["C", "2i", 0.3182, 0.8033, 0.5416], ["C", "2i", 0.3375, 0.017, 0.6984], ["H", "2i", 0.0409, 0.5605, 0.6262], ["H", "2i", 0.0459, 0.8406, 0.9291], ["H", "2i", 0.0922, 0.1484, 0.2902], ["H", "2i", 0.128, 0.1058, 0.9484], ["H", "2i", 0.1636, 0.2286, 0.0676], ["H", "2i", 0.1398, 0.8873, 0.2201], ["H", "2i", 0.2898, 0.3372, 0.334], ["H", "2i", 0.2871, 0.6552, 0.9836], ["H", "2i", 0.2783, 0.6722, 0.379], ["H", "2i", 0.378, 0.7075, 0.6108], ["H", "2i", 0.4513, 0.4445, 0.1356], ["O", "2i", 0.2071, 0.2031, 0.5426], ["O", "2i", 0.352, 0.4357, 0.6617], ["O", "2i", 0.3966, 0.273, 0.8821], ["S", "2i", 0.2921, 0.3264, 0.759], ["Br", "2i", 0.4445, 0.9092, 0.8562]], "relaxed_in": "r²SCAN+rVV10", "before_relaxation": {"source": "a measured one from the Crystallography Open Database", "space_group": "P-1", "cell": {"a": 7.718, "b": 9.221, "c": 9.959, "alpha": 84.59, "beta": 86.69, "gamma": 78.03}, "sites": [["C", "2i", 0.0291, 0.4977, 0.2902], ["C", "2i", 0.0301, 0.6683, 0.0895], ["C", "2i", 0.0526, 0.2093, 0.0092], ["C", "2i", 0.0564, 0.3895, 0.801], ["C", "2i", 0.1687, 0.0416, 0.3743], ["C", "2i", 0.1921, 0.8965, 0.3446], ["C", "2i", 0.2054, 0.4404, 0.2713], ["C", "2i", 0.2111, 0.6079, 0.0715], ["C", "2i", 0.2259, 0.0612, 0.4998], ["C", "2i", 0.2719, 0.7761, 0.434], ["C", "2i", 0.2855, 0.1652, 0.6761], ["C", "2i", 0.2997, 0.4964, 0.1614], ["C", "2i", 0.2997, 0.9463, 0.5908], ["C", "2i", 0.324, 0.7986, 0.5584], ["C", "2i", 0.3397, 0.0148, 0.7059], ["H", "2i", 0.0342, 0.5383, 0.6362], ["H", "2i", 0.0385, 0.8273, 0.9363], ["H", "2i", 0.1184, 0.1211, 0.3149], ["H", "2i", 0.1225, 0.13, 0.9617], ["H", "2i", 0.1271, 0.2461, 0.0661], ["H", "2i", 0.154, 0.8765, 0.2626], ["H", "2i", 0.2626, 0.3645, 0.3313], ["H", "2i", 0.2738, 0.6434, 0.9974], ["H", "2i", 0.2895, 0.6798, 0.4079], ["H", "2i", 0.3732, 0.7195, 0.6185], ["H", "2i", 0.4205, 0.4594, 0.1486], ["O", "2i", 0.2158, 0.1968, 0.55], ["O", "2i", 0.3433, 0.4302, 0.667], ["O", "2i", 0.383, 0.2726, 0.8809], ["S", "2i", 0.2868, 0.3225, 0.7619], ["Br", "2i", 0.4431, 0.9128, 0.8588]]}}, "values": {"formation_energy_eV_per_atom": -0.119, "energy_above_hull_meV_per_atom": 270, "cohesive_energy_eV_per_atom": 5.1, "band_gap_eV": 3.19, "gap_is_direct": true, "least_direct_gap_eV": 3.19, "density_g_per_cm3": 1.81, "volume_Å3_per_atom": 10.41, "magnetic_order": "none", "covalent_groups_of_non_metals_per_formula_unit": {"C15H11BrO3S": 1}, "dimensions_of_bonding": 0, "is_polar": false, "nearest_neighbours_Å": {"C–H": 1.08, "C–C": 1.37, "C–O": 1.37, "O–S": 1.44, "C–Br": 1.86}, "neighbours": {"C1, C5, C6, C7, C8, C10, C12 and C14": "1 H at 1.08 Å and 2 C at 1.38 to 1.40 Å (C–C–C 116 to 122°)", "C2 and C13": "3 C at 1.39 to 1.50 Å", "C3": "3 H at 1.09 Å and 1 C at 1.50 Å", "C4": "2 C at 1.40 and 1.41 Å (122° apart) and 1 S at 1.77 Å", "C9": "1 O at 1.37 Å and 2 C at 1.38 and 1.40 Å", "C11": "1 C at 1.37 Å, 1 O at 1.37 Å (C–C–O 111°) and 1 S at 1.76 Å", "C15": "2 C at 1.37 and 1.43 Å (107° apart) and 1 Br at 1.86 Å", "H1, H2, H3, H4, H5, H6, H7, H8, H9, H10 and H11": "1 C at 1.08 to 1.09 Å", "O1": "2 C at 1.37 Å (106° apart)", "O2 and O3": "1 S at 1.44 Å", "S": "2 O at 1.44 Å (120° apart) and 2 C at 1.76 and 1.77 Å", "Br": "1 C at 1.86 Å"}, "lowest_mixture_of_other_formulas": [{"formula": "C", "share_of_atoms": 0.452}, {"formula": "(H3O)Br·2H2O", "space_group": "Cc", "share_of_atoms": 0.355, "formation_energy_eV_per_atom": -0.978, "structure_is_from": "the Materials Project"}, {"formula": "CH4", "space_group": "I-43m", "share_of_atoms": 0.161, "formation_energy_eV_per_atom": -0.258, "structure_is_from": "the Materials Project"}, {"formula": "S", "share_of_atoms": 0.032}], "energy_above_that_mixture_meV_per_atom": 270}, "measured": ["Measured at 298 K: a = 7.718 Å, b = 9.221 Å, c = 9.959 Å, α = 84.59°, β = 86.69° and γ = 78.03° (Zhen et al., Organic & biomolecular chemistry, 2018; COD 7156578). The relaxed volume is 6.4% smaller. In the measured cell, the relaxed fractional coordinates put every atom but H within 0.26 Å of its measured place, and every H within 0.44 Å. A measured place of H is often rough, above all where it was found with X-rays, which hardly see H and put it too near the atom that it is bonded to."], "notes_on_the_results": {"notes": ["DFT reaches this structure both by itself and after a learned potential has taken the relaxation's first steps. No distortion of lower symmetry was looked for, except any that an order of spins or orbitals brings, so the crystal may be unstable against one.", "Its volume ends 6% smaller than in the measured structure from which it began. The calculation leaves out thermal and zero-point expansion.", "The strongest bonds, judged by their lengths, form separate C₁₅H₁₁O₃SBr groups, and the shortest contact between those is H–H at 2.32 Å. Between atoms other than H it is O–Br at 3.05 Å.", "No moments survive from a start with parallel spins.", "The band gap is direct, at a point near k = (0.24, −0.22, 0). The conduction bands are as low at a point near k = (0.39, −0.39, 0.25), to within 0.01 eV. Here k is in the reciprocal axes of the conventional cell."]}, "run_times": {"relaxation_and_ground_state": ["The learned potential PET-MAD, first guess at the structure, which DFT may not use (62 atoms): 45 s on 4 vCPUs (AMD EPYC).", "r²SCAN+rVV10 single point, 2 runs (62 atoms, 18 k-points, spin-polarised): 14 to 17 s each on 16 vCPUs (AMD EPYC).", "r²SCAN+rVV10 relaxation, 4 runs (62 atoms): from 16 s (18 k-points, 2 steps) to 51 s (18 k-points, 14 steps) on 16 vCPUs, summing to 2.2 min.", "r²SCAN+rVV10 single point with band energies, 3 runs (62 atoms, 18 k-points): from 19 s (bands at 30 k-points) to 39 s (bands at 96 k-points) on 16 vCPUs, summing to 83 s.", "Together these used 68 vCPU-minutes."]}}